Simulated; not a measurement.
{"formula": "BaAuInAl2", "space_group": "I4mm", "property": "Bader charges", "method": {"name": "r²SCAN, with Bader's analysis of the density", "program": "our DFT code", "known_error": "In our tests on over 100 crystals, our DFT code's and VASP's mean charges of an element differed by 0.01 e in the median, and by about 0.3 e at most, in perchlorates, where our DFT code's match a calculation with all the electrons."}, "notes": ["A Bader charge is not an oxidation state: in a salt it's usually smaller, and in an alloy it also counts how the atoms share the space.", "Our own script averages the atoms' charges, and gives any maximum of the density on a bond between two like atoms of a non-metal or metalloid to those atoms.", "Electrons between the atoms, as in an electride, count as an atom's unless the density has a maximum there.", "The values leave out spin–orbit coupling."], "structure": {"cell": {"a": 4.566, "c": 11.759}, "sites": [["Ba", "2a", 0, 0, 0], ["Au", "2a", 0, 0, 0.3652], ["In", "2a", 0, 0, 0.6128], ["Al", "4b", 0, 0.5, 0.2585]], "relaxed_in": "r²SCAN", "starting_structure": "a calculated one from the Open Quantum Materials Database"}, "values": {"mean_charges_e": {"Ba": 1.24, "Au": -2.36, "In": -0.88, "Al": 1.0}, "mean_basin_volumes_Å3": {"Ba": 26.6, "Au": 35.7, "In": 30.7, "Al": 14.8}}, "ground_state": {"method": "r²SCAN", "program": "our DFT code", "energy_above_hull_meV_per_atom": 41, "magnetic_order": "none"}, "run_times": {"this_property": ["Our DFT code, r²SCAN single point with Bader charges (5 atoms, 864 k-points): 22 s on 4 vCPUs (Intel Xeon)."]}}